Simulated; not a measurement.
{"formula": "LaMgPd2Si2", "space_group": "P-3m1", "property": "optical response and colour of a metal", "method": {"name": "r²SCAN", "program": "dft", "known_error": "In our tests on 21 metals, its reflectance near 633 nm missed the measured one by 4 percentage points in the median, but by 19 to 28 in copper, TiN and AuAl₂, and in an earlier test by 38 in VN."}, "notes": ["The spectrum is that of independent particles, without local fields or spin–orbit coupling. The free electrons' damping isn't calculated, but taken as 0.1 eV. The transitions between bands are smeared by 0.1 eV, and their lifetimes, which would smooth peaks and dips, are left out.", "A reflectance is a flat surface's at normal incidence, and the colour is that of its mirror reflection in daylight. They and ε are means over polarisations. The film is free-standing and has that mean ε, and the sunlight is AM1.5G. The sphere is far smaller than the wavelength, and a value for a range is a mean over photon energy.", "r²SCAN misplaces the f levels of La, so the transitions from or to them are unreliable.", "The lowest plasmon is taken as the first energy at which ε₁ rises through zero with an ε₂ under 2, or under 5 if that zero is sharp. The strongest peak of energy loss can lie far higher. Over 8 eV ε₁ often grazes zero, so the plasmon can be many eV wide, and another zero could have counted. Its energy hasn't been tested against measurement."], "structure": {"cell": {"a": 4.272, "c": 7.133}, "sites": [["La", "1a", 0, 0, 0], ["Mg", "1b", 0, 0, 0.5], ["Pd", "2d", "1/3", "2/3", 0.3376], ["Si", "2d", "1/3", "2/3", 0.7119]], "relaxed_in": "r²SCAN", "starting_structure": "a calculated one from the Alexandria database"}, "values": {"unscreened_plasma_energy_of_free_electrons_eV": 5.17, "least_unscreened_plasma_energy_over_polarisations_eV": 4.09, "polarisation_of_plasmon_and_onset": "across c", "lowest_plasmon_eV": 14.68, "interband_onset_eV": null, "reflectance_percent": {"450 nm": 37, "550 nm": 38, "633 nm": 47, "650 nm": 51}, "permittivity_at_633_nm": {"ε1": -1.9, "ε2": 7.4}, "interband_ε2": {"0.5 eV": 50, "0.75 eV": 32, "1 eV": 17, "1.25 eV": 15, "1.5 eV": 13, "2 eV": 7.0, "3 eV": 7.8, "5 eV": 8.0}, "plasmonic_quality_−ε1/ε2_at_633_nm": 0.26, "colour_CIELAB": {"L*": 69, "a*": 2, "b*": 3, "C*": 3}, "sunlight_absorbed_by_an_opaque_piece_percent": 43, "daylight_through_a_10_nm_film_percent": 44, "width_of_hyperbolic_range_eV": 0.0, "absorption_of_a_small_sphere_in_water_um2_per_um3": {"400 to 700 nm": 25, "700 to 1350 nm": 7.3}, "mean_interband_ε2_from_800_to_2500_nm": 24}, "ground_state": {"method": "r²SCAN", "program": "dft", "energy_above_hull_meV_per_atom": 37, "magnetic_order": "none"}, "notes_on_the_results": {"notes": ["The free electrons' plasma energy is 5.17 eV (5.6 across c and 4.1 along c). The plasmon is given for light polarised across c, where the crystal conducts best. That polarisation's ε₁ first rises through zero at 2.15 eV, but with an ε₂ of 6.8 that is too damped to count as a plasmon. The lowest zero that is sharp, or has little loss, is the plasmon at 14.68 eV.", "Up to 8 eV, the mean ε₂ of the transitions between bands has local peaks of 50 at 0.5 eV, 9.8 at 2.4 eV and 10 at 4.6 eV. For light polarised across c, the ε₂ of the transitions between bands is already over 1 at 0.3 eV, the lowest energy that is looked at, so no onset is given. A clear window, in which it stays under 1 just above the plasmon, is looked for only where the plasmon lies under 5 eV.", "At 633 nm, by axis, ε is −3.4 + 6.0i across c and 1.1 + 10i along c. Depending on the polarisation, it reflects 50% across c and 40% along c, a contrast of 9 points by the unrounded values.", "Between 0.5 and 5 eV, a small sphere of it in water absorbs with its most prominent peak at 1.96 eV, where its cross-section for each volume is 29 μm² per μm³ and ε is −3.3 + 6.0i for the polarisation that absorbs most. By 5 eV that cross-section has risen further, to 59. The sphere's plasmon needs ε₁ near −3.5 and a small ε₂.", "From 4.60 eV to 5.19 eV, ε₁ is negative for one polarisation and positive for another, and that is the widest of several such stretches. But to count as hyperbolic it has to be larger in size than ε₂ in both, and no such range is 0.05 eV wide. Within that stretch it comes nearest at 4.75 eV, where ε is −0.99 + 8.7i across c and 1.3 + 11i along c."]}, "run_times": {"this_property": ["r²SCAN single point with independent-particle optics (6 atoms, 600 k-points, 90 bands, k·p interpolation between the k-points): 47 s on 4 vCPUs (AMD EPYC)."]}}